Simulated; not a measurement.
{"formula": "Rb2NaBAs2", "space_group": "C2/m", "property": "band gap", "method": {"name": "HSE06, without phonons or spin–orbit coupling, but for the values that name the coupling", "program": "dft", "known_error": "In our tests on 150 semiconductors to which it gave 1 to 4 eV, HSE06 missed the measured gap by 0.3 eV on average, and was up to about 1 eV too narrow in ionic ones."}, "notes": ["Coordinates of k are in the reciprocal axes of the conventional cell."], "values": {"band_gap_eV": 2.13, "gap_type": "indirect", "valence_top_at": "zone-boundary point k = (1, 0, 0)", "conduction_bottom_at": "Γ", "least_direct_gap_eV": 2.23, "least_direct_gap_at": "Γ", "band_gap_with_spin_orbit_eV": 2.11}, "structure": {"cell": {"a": 12.77, "b": 5.239, "c": 12.745, "beta": 120.02}, "sites": [["Rb", "4i", 0.3222, 0, 0.4061], ["Rb", "4i", 0.4904, 0, 0.8268], ["Na", "4i", 0.2067, 0, 0.8706], ["B", "2a", 0, 0, 0], ["B", "2c", 0, 0, 0.5], ["As", "4i", 0.0215, 0, 0.3653], ["As", "4i", 0.169, 0, 0.0863]], "relaxed_in": "r²SCAN+rVV10", "starting_structure": "a calculated one from the Alexandria database"}, "ground_state": {"method": "r²SCAN+rVV10", "program": "dft", "energy_above_hull_meV_per_atom": 18, "band_gap_eV": 1.83, "magnetic_order": "none"}, "notes_on_the_results": {"notes": ["The gap with spin–orbit coupling is HSE06's, less the 0.02 eV that the coupling takes from the gap in r²SCAN on this structure."]}, "run_times": {"this_property": ["HSE06 single point with band energies (12 atoms, 30 k-points, bands at 4 k-points): 21 s on 16 vCPUs (Intel Xeon).", "r²SCAN single point, 2 runs (12 atoms): 16 s (30 k-points) and 29 s (120 k-points) on 4 vCPUs (Intel Xeon).", "r²SCAN single point with band energies (12 atoms, 30 k-points, bands at 51 k-points): 16 s on 16 vCPUs (Intel Xeon).", "r²SCAN single point with band energies (12 atoms, 30 k-points, bands at 10 k-points): 18 s on 4 vCPUs (Intel Xeon).", "r²SCAN+SOC single point with band energies (12 atoms, 30 k-points, with a search for the band edges over many further k-points): 21 s on 16 vCPUs (Intel Xeon).", "Together these used 20 vCPU-minutes.", "Of these, the runs added for a study of the band edges with spin–orbit coupling (methods run: r²SCAN, r²SCAN+SOC) used 14 vCPU-minutes.", "A calculation may also rest on runs that weren't added for it."]}}